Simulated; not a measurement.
{"formula": "Na3LiPa2S6", "space_group": "C2/m", "property": "magnetic ground state among collinear orders", "method": {"name": "r²SCAN", "program": "dft", "known_error": "On compounds of Ce, Yb and the actinides in our tests, it told rightly whether a magnet has a net moment or is an antiferromagnet in 29 of 41, and gave moments to 30 of 43 that have no magnetic order. Its competing phases and elements may have used any of our builds. Put on one zero, their energies agreed within 0.13 meV per atom in nine of ten, but about one magnetic run in fifty ended in another state."}, "notes": ["The moments are spins alone, and a site's is that within a sphere whose radius is about 0.4 of its atom's shortest bond.", "The values with spin–orbit coupling rest on a further run, with no atom moved and the spins started along c. All the others leave it out.", "Few compounds of Pa have been made, so a missing competing phase is likelier than usual.", "A partly filled 5f shell has several states in r²SCAN, and a calculation can end in one that is up to 0.1 eV per atom above the lowest, with another gap and another ranking of the magnetic orders.", "The moments on protactinium are the spins alone, without the orbital moment, which opposes the spin and is usually as large or larger. The real moments on protactinium, and their order, may be quite different, or they may vanish.", "The fillings of the 5f orbitals in these states weren't compared, so some of the difference between them may not be a coupling of the spins.", "r²SCAN puts the filled 5f levels of protactinium too high and the empty ones too low, so the real gap may be much wider than r²SCAN's.", "With spin–orbit coupling a gap in r²SCAN is usually too narrow, so it needn't be nearer the real one than the gap without."], "caution": "Some of these results are doubtful; see the notes after them.", "structure": {"cell": {"a": 6.967, "b": 12.056, "c": 6.985, "beta": 109.41}, "sites": [["Na", "2a", 0, 0, 0], ["Na", "4g", 0, 0.3381, 0], ["Li", "2d", 0, 0.5, 0.5], ["Pa", "4h", 0, 0.1671, 0.5], ["S", "4i", 0.2338, 0, 0.7302], ["S", "8j", 0.2481, 0.3286, 0.7293]], "relaxed_in": "r²SCAN", "starting_structure": "a calculated one from the Alexandria database"}, "values": {"magnetic_order": "antiferromagnetic", "kind_of_order_is_decided_in_this_method": true, "net_moment_μB_per_formula_unit": 0.0, "site_moments_μB": {"Pa": [0.92, -0.92]}, "with_spin_orbit": {"sizes_of_spin_moments_μB": {"Pa": 0.84}}, "without_it_on_the_same_k_points": {"sizes_of_spin_moments_μB": {"Pa": 0.92}}, "list_of_orders": [{"order": "spins opposed in all of the Pa–Pa pairs at 3.91 Å, all at 4.09 Å, none at 6.99 Å and all at 7.01 Å", "energy_meV_per_magnetic_atom": -70}, {"order": "the ground state's order (spins opposed in all of the Pa–Pa pairs at 3.91 Å, all at 4.09 Å, all at 6.99 Å and none at 7.01 Å)", "energy_meV_per_magnetic_atom": -70}, {"order": "spins opposed in all of the Pa–Pa pairs at 3.91 Å, none at 4.09 Å, none at 6.99 Å and all at 7.01 Å", "energy_meV_per_magnetic_atom": -69}, {"order": "spins opposed in all of the Pa–Pa pairs at 3.91 Å, none at 4.09 Å, all at 6.99 Å and none at 7.01 Å", "energy_meV_per_magnetic_atom": -69}, {"order": "parallel spins", "energy_meV_per_magnetic_atom": 0}]}, "ground_state": {"method": "r²SCAN", "program": "dft", "energy_above_hull_meV_per_atom": 1}, "notes_on_the_results": {"notes": ["By their coarse meshes of k-points, the list's energies can be several meV off.", "Spins are opposed in all of the Pa–Pa pairs at 4.02 Å. The spins form alternating (010) layers, 2.0 to 4.0 Å apart.", "This is the lowest state found from 13 collinear starts. The list's distances and energies, per Pa, are from rougher runs with fewer k-points, on the structure relaxed from parallel spins. With the two compared states relaxed and with the full k-points, this state lies 103 meV per Pa below parallel spins. The order that is lowest in the list has no final run to set against this one, so the pattern of the opposed spins is in doubt. The list leaves out further states, from −69 up."]}}